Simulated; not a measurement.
{"material": "Ag(001) on TaB(111) (CrB structure)", "family": "metal films on borides", "design": {"metal": "Ag(001)", "substrate": "TaB(111)"}, "interface": "Ag(001) on TaB(111) (CrB structure)", "metal_structure": "fcc", "model": "A clean film on a clean face, at 0 K. It is strained to a common cell with at least six of its atoms to a layer, and never to a smaller one or a multiple of that, even where the two lattices match, so it usually meets the face at many different sites. The work of adhesion is the work to part them, or twice the metal's surface energy if that is less. The contact angle follows from it by the Young–Dupré equation.", "method": "r²SCAN+rVV10 with PAW at 450 eV, in the DFT code. The learned potential PET-MAD searched for the face's reconstruction and the film's placing, and DFT relaxed the lowest that it found, with the ceramic's lower half held and the film's outer layers rigid. There is no dipole correction. Each material's crystal and surface energy, and an insulator's band edges, were calculated once beforehand, and aren't among this design's timed runs.", "check_against_measurements": {"summary": "The work of adhesion was compared with published wetting, mostly read at second hand (Samsonov 1973, Passerone 2006 and 2007, and others). Nearly all is of liquid drops, whose works were divided by 0.78, the median ratio of the liquids' measured tensions to the calculated surface energies. On 18 pairs, changes were 1.21 J/m² off, against 1.36 for predicting none. All 18 were calculated to wet fully, though 13 were measured at over 90°, perhaps on oxidised faces. Each value is then twice the metal's surface energy, whatever the substrate. With one disputed pair, Cu on TiB₂, the method is no better than predicting no change. The height is unchecked. Those pairs are all on TiB₂, ZrB₂ and HfB₂, so the other borides are unchecked, as are films of Sb, Bi and compounds.", "properties": {"work of adhesion": {"bar": "missed, with an error in a change of 1.21 J/m² where at most 0.45 was allowed, and 55% of signs right where 80% were needed", "least_change_taken_as_resolved": "1.3 J/m²"}}}, "work_of_adhesion_J_per_m2": 2.59, "work_to_part_J_per_m2": 2.66, "work_to_part_before_sides_relax_J_per_m2": 2.79, "work_to_part_by_PET_MAD_J_per_m2": 2.37, "given_back_as_sides_relax_J_per_m2": {"film": 0.07, "ceramic": 0.06}, "contact_angle_degrees": 0, "metal_surface_energy_J_per_m2": 1.29, "ceramic_surface_energy_mean_of_both_faces_J_per_m2": 3.65, "first_layer_above_highest_ceramic_atom_angstrom": 2.02, "first_layer_to_nearest_ceramic_atom": {"Ag–B": {"least_angstrom": 2.23, "mean_angstrom": 2.61, "film_atoms": 10, "film_atoms_near_the_least": 5, "near_means_within_angstrom": 0.35}, "Ag–Ta": {"least_angstrom": 2.75, "mean_angstrom": 2.85, "film_atoms": 10, "film_atoms_near_the_least": 10, "near_means_within_angstrom": 0.35}}, "in_the_top_angstrom_of_a_cell_of_the_bare_face": "2 B and 2 Ta", "area_angstrom2": 81.4, "film_principal_strains": [0.011, -0.0307], "angle_as_laid_between_film_shortest_in_plane_bond_and_face_shortest_repeat_degrees": 38.1, "k_mesh": [5, 2, 1], "crystals": ["TaB is indexed in Cmcm, with a = 3.272 Å, b = 8.666 Å, c = 3.150 Å, as DFT relaxed it. It started from the Crystallography Open Database's entry 2310099, which PET-MAD relaxed first."], "structure_relaxed_by_PET_MAD": {"cell_angstrom": [[-3.476, 4.393, 0.0], [-11.575, -8.785, 0.0], [0.0, 0.0, 26.628]], "elements": ["B", "B", "B", "B", "Ta", "Ta", "Ta", "Ta", "Ta", "Ta", "Ta", "Ta", "B", "B", "B", "B", "B", "B", "B", "B", "Ta", "Ta", "Ta", "Ta", "Ta", "Ta", "Ta", "Ta", "B", "B", "B", "B", "B", "B", "B", "B", "Ta", "Ta", "Ta", "Ta", "Ta", "Ta", "Ta", "Ta", "B", "B", "B", "B", "B", "B", "B", "B", "Ta", "Ta", "Ta", "Ta", "Ta", "Ta", "Ta", "Ta", "B", "B", "B", "B", "Ag", "Ag", "Ag", "Ag", "Ag", "Ag", "Ag", "Ag", "Ag", "Ag", "Ag", "Ag", "Ag", "Ag", "Ag", "Ag", "Ag", "Ag", "Ag", "Ag", "Ag", "Ag", "Ag", "Ag", "Ag", "Ag", "Ag", "Ag", "Ag", "Ag", "Ag", "Ag", "Ag", "Ag", "Ag", "Ag", "Ag", "Ag", "Ag", "Ag"], "positions_angstrom": [[-9.2, -0.462, 5.5], [-10.356, -4.854, 5.5], [-3.413, 3.931, 5.5], [-4.569, -0.462, 5.5], [-5.772, -2.515, 5.654], [-10.404, -2.515, 5.654], [-11.56, -6.908, 5.654], [-4.616, 1.878, 5.654], [-8.069, -4.24, 6.122], [-12.701, -4.24, 6.122], [-2.282, 0.153, 6.122], [-6.914, 0.153, 6.122], [-8.163, -1.862, 6.036], [-9.319, -6.254, 6.036], [-2.376, 2.531, 6.036], [-3.531, -1.862, 6.036], [-9.178, -2.756, 7.627], [-10.334, -7.149, 7.627], [-3.39, 1.636, 7.627], [-4.546, -2.756, 7.627], [-9.282, -0.377, 7.821], [-10.438, -4.769, 7.821], [-3.495, 4.016, 7.821], [-4.65, -0.377, 7.821], [-6.927, -2.131, 8.265], [-11.559, -2.131, 8.265], [-12.715, -6.524, 8.265], [-5.771, 2.262, 8.265], [-8.198, -4.145, 8.452], [-12.829, -4.145, 8.452], [-2.41, 0.248, 8.452], [-7.042, 0.248, 8.452], [-8.017, -0.637, 9.868], [-9.172, -5.026, 9.858], [-13.8, -5.028, 9.848], [-3.38, -0.639, 9.85], [-9.277, -2.655, 10.03], [-10.438, -7.045, 10.024], [-3.491, 1.737, 10.031], [-4.645, -2.658, 10.036], [-6.925, -4.407, 10.45], [-11.553, -4.408, 10.435], [-1.132, -0.013, 10.442], [-5.767, -0.014, 10.457], [-7.033, -2.025, 10.659], [-11.666, -2.024, 10.643], [-12.812, -6.42, 10.649], [-5.869, 2.36, 10.658], [-8.002, -2.918, 12.141], [-12.645, -2.91, 12.088], [-2.21, 1.486, 12.107], [-6.829, 1.478, 12.14], [-8.133, -0.552, 12.255], [-9.276, -4.936, 12.243], [-13.901, -4.925, 12.207], [-3.494, -0.539, 12.201], [-5.762, -2.279, 12.623], [-10.425, -2.312, 12.604], [-11.567, -6.677, 12.635], [-4.594, 2.138, 12.636], [-6.974, -4.314, 12.753], [-11.632, -4.309, 12.704], [-1.21, 0.099, 12.738], [-5.819, 0.09, 12.801], [-22.205, -9.564, 14.936], [-20.015, -7.788, 15.032], [-17.748, -6.07, 14.933], [-15.289, -4.409, 14.829], [-24.446, -11.45, 14.627], [-23.85, -7.362, 14.817], [-21.781, -5.533, 14.986], [-19.531, -3.958, 14.904], [-17.181, -2.313, 14.699], [-26.14, -9.196, 14.851], [-24.273, -9.434, 16.958], [-22.018, -7.61, 17.039], [-19.694, -5.827, 17.045], [-17.335, -4.101, 16.977], [-15.0, -2.406, 16.848], [-22.54, -11.62, 16.917], [-20.277, -9.828, 17.044], [-17.953, -8.017, 17.066], [-15.602, -6.32, 16.931], [-13.257, -4.606, 16.881], [-22.275, -9.602, 19.09], [-19.96, -7.845, 19.09], [-17.645, -6.088, 19.09], [-15.33, -4.331, 19.09], [-24.59, -11.359, 19.09], [-24.013, -7.406, 19.09], [-21.698, -5.648, 19.09], [-19.383, -3.892, 19.09], [-17.068, -2.134, 19.09], [-26.328, -9.163, 19.09], [-24.302, -9.382, 21.128], [-21.987, -7.625, 21.128], [-19.672, -5.868, 21.128], [-17.357, -4.111, 21.128], [-15.042, -2.354, 21.128], [-22.564, -11.578, 21.128], [-20.249, -9.822, 21.128], [-17.934, -8.065, 21.128], [-15.619, -6.307, 21.128], [-13.304, -4.55, 21.128]]}, "structure_relaxed_by_DFT": {"cell_angstrom": [[-3.476, 4.393, 0.0], [-11.575, -8.785, 0.0], [0.0, 0.0, 26.628]], "elements": ["B", "B", "B", "B", "Ta", "Ta", "Ta", "Ta", "Ta", "Ta", "Ta", "Ta", "B", "B", "B", "B", "B", "B", "B", "B", "Ta", "Ta", "Ta", "Ta", "Ta", "Ta", "Ta", "Ta", "B", "B", "B", "B", "B", "B", "B", "B", "Ta", "Ta", "Ta", "Ta", "Ta", "Ta", "Ta", "Ta", "B", "B", "B", "B", "B", "B", "B", "B", "Ta", "Ta", "Ta", "Ta", "Ta", "Ta", "Ta", "Ta", "B", "B", "B", "B", "Ag", "Ag", "Ag", "Ag", "Ag", "Ag", "Ag", "Ag", "Ag", "Ag", "Ag", "Ag", "Ag", "Ag", "Ag", "Ag", "Ag", "Ag", "Ag", "Ag", "Ag", "Ag", "Ag", "Ag", "Ag", "Ag", "Ag", "Ag", "Ag", "Ag", "Ag", "Ag", "Ag", "Ag", "Ag", "Ag", "Ag", "Ag", "Ag", "Ag"], "positions_angstrom": [[-9.2, -0.462, 5.5], [-10.356, -4.854, 5.5], [-3.413, 3.931, 5.5], [-4.569, -0.462, 5.5], [-5.772, -2.515, 5.654], [-10.404, -2.515, 5.654], [-11.56, -6.908, 5.654], [-4.616, 1.878, 5.654], [-8.069, -4.24, 6.122], [-12.701, -4.24, 6.122], [-2.282, 0.153, 6.122], [-6.914, 0.153, 6.122], [-8.163, -1.862, 6.036], [-9.319, -6.254, 6.036], [-2.376, 2.531, 6.036], [-3.531, -1.862, 6.036], [-9.178, -2.756, 7.627], [-10.334, -7.149, 7.627], [-3.39, 1.636, 7.627], [-4.546, -2.756, 7.627], [-9.282, -0.377, 7.821], [-10.438, -4.769, 7.821], [-3.495, 4.016, 7.821], [-4.65, -0.377, 7.821], [-6.927, -2.131, 8.265], [-11.559, -2.131, 8.265], [-12.715, -6.524, 8.265], [-5.771, 2.262, 8.265], [-8.198, -4.145, 8.452], [-12.829, -4.145, 8.452], [-2.41, 0.248, 8.452], [-7.042, 0.248, 8.452], [-8.025, -0.64, 9.855], [-9.178, -5.031, 9.845], [-13.808, -5.03, 9.83], [-3.39, -0.638, 9.835], [-9.296, -2.653, 10.03], [-10.457, -7.04, 10.024], [-3.511, 1.746, 10.024], [-4.663, -2.653, 10.03], [-6.935, -4.395, 10.455], [-11.564, -4.397, 10.437], [-1.146, 0.002, 10.445], [-5.783, 0.001, 10.466], [-7.046, -2.018, 10.649], [-11.685, -2.016, 10.636], [-12.834, -6.409, 10.643], [-5.886, 2.372, 10.648], [-8.023, -2.912, 12.132], [-12.674, -2.913, 12.092], [-2.249, 1.49, 12.119], [-6.861, 1.49, 12.144], [-8.149, -0.547, 12.221], [-9.298, -4.936, 12.207], [-13.932, -4.92, 12.168], [-3.512, -0.532, 12.173], [-5.786, -2.269, 12.629], [-10.457, -2.301, 12.612], [-11.598, -6.657, 12.639], [-4.623, 2.158, 12.635], [-7.005, -4.308, 12.76], [-11.677, -4.303, 12.711], [-1.251, 0.118, 12.741], [-5.84, 0.111, 12.809], [-22.231, -9.564, 14.91], [-20.04, -7.802, 15.01], [-17.782, -6.066, 14.902], [-15.333, -4.385, 14.782], [-24.483, -11.428, 14.604], [-23.834, -7.322, 14.767], [-21.766, -5.512, 14.952], [-19.516, -3.931, 14.87], [-17.187, -2.244, 14.678], [-26.102, -9.139, 14.807], [-24.277, -9.415, 16.908], [-22.014, -7.597, 16.987], [-19.702, -5.831, 16.976], [-17.354, -4.077, 16.921], [-15.006, -2.378, 16.781], [-22.545, -11.603, 16.873], [-20.279, -9.831, 16.979], [-17.955, -8.01, 17.009], [-15.623, -6.301, 16.874], [-13.274, -4.586, 16.826], [-22.28, -9.596, 18.996], [-19.965, -7.839, 18.996], [-17.65, -6.082, 18.996], [-15.335, -4.324, 18.996], [-24.595, -11.353, 18.996], [-24.018, -7.399, 18.996], [-21.703, -5.642, 18.996], [-19.388, -3.885, 18.996], [-17.073, -2.128, 18.996], [-26.333, -9.156, 18.996], [-24.307, -9.376, 21.034], [-21.992, -7.619, 21.034], [-19.677, -5.862, 21.034], [-17.362, -4.105, 21.034], [-15.047, -2.348, 21.034], [-22.569, -11.572, 21.034], [-20.254, -9.815, 21.034], [-17.939, -8.058, 21.034], [-15.624, -6.301, 21.034], [-13.309, -4.544, 21.034]]}, "work_of_adhesion_is_capped": "The calculated work to part is larger than the metal's own work of cohesion, so the work of adhesion is the latter. The work to part is the interface's, and a margin of under about 0.1 J/m² doesn't settle which would break first.", "run_times": ["search of a film's placings with PET-MAD (104 atoms): 51 s on 16 vCPUs (AMD EPYC).", "r²SCAN+rVV10 relaxation of a slab, 5 runs (40 to 104 atoms): 51 to 259 s each on 16 vCPUs (AMD EPYC, Intel Xeon)."]}